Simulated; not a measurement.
{"formula": "LiSb3O4Br2", "space_group": "Amm2", "property": "band gap", "method": {"name": "HSE06, without phonons or spin–orbit coupling, but for the values that name the coupling", "program": "dft", "known_error": "In our tests on 31 oxides and halides of Zn, Cd, Ga, In, Ge, Sn or Sb, HSE06's gap was nearly always narrower than the measured one, by 0.55 eV on average."}, "notes": ["HSE06's band edges were sought on its k-mesh, at points where the ground state's bands lie at or near their edges, and where its own levels pointed to a narrower gap. So a place that symmetry doesn't fix is usually taken from those bands, and is only rough.", "The change that spin–orbit coupling makes to the gap is from HSE06 made self-consistent with it.", "Coordinates of k are in the reciprocal axes of the conventional cell."], "structure": {"cell": {"a": 5.343, "b": 5.354, "c": 12.328}, "sites": [["Li", "2a", 0, 0, 0], ["Sb", "2a", 0, 0, 0.3489], ["Sb", "2b", 0.5, 0, 0.5257], ["Sb", "2b", 0.5, 0, 0.8504], ["O", "8f", 0.2562, 0.243, 0.4358], ["Br", "2a", 0, 0, 0.6922], ["Br", "2b", 0.5, 0, 0.1808]], "relaxed_in": "r²SCAN", "starting_structure": "a calculated one, made by putting other elements into a structure from the Materials Project or the Crystallography Open Database and relaxing it with the learned potential PET-OMat"}, "values": {"band_gap_eV": 2.5, "gap_type": "indirect", "valence_top_at": "near k = (0.5, 0.41, 1)", "conduction_bottom_at": "zone-boundary point k = (0, 0, 1)", "least_direct_gap_eV": 3.5, "least_direct_gap_at": "zone-boundary point k = (0.5, 0, 0)", "band_gap_with_spin_orbit_eV": 2.43, "least_direct_gap_with_spin_orbit_eV": 3.42}, "ground_state": {"method": "r²SCAN", "program": "dft", "energy_above_hull_meV_per_atom": 20, "band_gap_eV": 2.03, "band_gap_with_spin_orbit_eV": 1.96, "magnetic_order": "none"}, "run_times": {"this_property": ["HSE06 single point with band energies, 2 runs (10 atoms): 8 s (3×3×3 k-mesh, bands at 3 k-points) and 14 s (75 k-points, bands at 8 k-points) on 16 vCPUs (AMD EPYC).", "HSE06+SOC single point with band energies (10 atoms, 3×3×3 k-mesh, bands at 3 k-points): 52 s on 16 vCPUs (AMD EPYC).", "Together these used 20 vCPU-minutes."]}}